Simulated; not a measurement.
{"formula": "Pd3In", "space_group": "I4/mmm", "property": "relaxed structure and formation energy", "method": {"name": "r²SCAN", "program": "dft", "known_error": "On alloys and other crystals with few anions or none in our tests, it missed measured formation enthalpies by 0.05 eV per atom and volumes by 1.5% on average."}, "notes": ["A learned potential took the relaxation's first steps, and DFT finished it. No distortion of lower symmetry was looked for, except any that an order of spins or orbitals brings, so the crystal may be unstable against one.", "The hull is built from a list of measured and predicted phases of these elements, in the same method. Most of those were relaxed by a learned potential and then loosely by DFT, which in a few left the potential's cell as it was.", "In our tests the cohesive energies of 22 transition metals missed by 0.4 eV per atom on average, and a compound carries its elements' errors in proportion.", "The states at the Fermi level are averaged over about 0.1 eV.", "A label such as Pd1 counts that element's sites, in the structure's order.", "The formation energy is relative to fcc Pd (ferromagnetic in r²SCAN, unlike the real metal; the moments lower it by about 10 meV per atom) and tetragonal In.", "The relaxed crystal is itself among the listed phases, one from the Materials Project."], "structure": {"cell": {"a": 4.08, "c": 15.349}, "sites": [["Pd", "4c", 0, 0.5, 0], ["Pd", "4d", 0, 0.5, 0.25], ["Pd", "4e", 0, 0, 0.1261], ["In", "4e", 0, 0, 0.375]], "relaxed_in": "r²SCAN", "before_relaxation": {"source": "a calculated one from the Materials Project", "space_group": "I4/mmm", "cell": {"a": 4.09, "c": 15.365}, "sites": [["Pd", "4c", 0, 0.5, 0], ["Pd", "4d", 0, 0.5, 0.25], ["Pd", "4e", 0, 0, 0.1261], ["In", "4e", 0, 0, 0.375]]}}, "values": {"formation_energy_eV_per_atom": -0.503, "energy_above_hull_meV_per_atom": 0, "cohesive_energy_eV_per_atom": 4.18, "band_gap_eV": 0.0, "states_at_fermi_level_per_eV_per_atom": 0.19, "unenhanced_sommerfeld_coefficient_mJ_per_K2_per_mol_of_atoms": 0.45, "density_g_per_cm3": 11.28, "volume_Å3_per_atom": 15.97, "magnetic_order": "none", "dimensions_of_bonding": 3, "is_polar": false, "nearest_neighbours_Å": {"Pd–Pd": 2.79, "Pd–In": 2.8}, "neighbours": {"Pd1": "4 In at 2.80 Å and 8 Pd (4 at 2.81 and 4 at 2.89 Å) [cuboctahedron]", "Pd2": "8 Pd (4 at 2.79 and 4 at 2.89 Å) and 4 In at 2.80 Å [cuboctahedron]", "Pd3": "8 Pd (4 at 2.79 and 4 at 2.81 Å) and 4 In at 2.89 Å [cuboctahedron]", "In": "12 Pd (8 at 2.80 and 4 at 2.89 Å) [cuboctahedron]"}, "shortest_distances_of_other_pairs_Å": {"In–In": 3.84}, "lowest_mixture_of_other_formulas": [{"formula": "Pd5In2", "space_group": "Pnma", "share_of_atoms": 0.583, "formation_energy_eV_per_atom": -0.526, "structure_is_by_analogy": true}, {"formula": "Pd4In", "space_group": "I4/m", "share_of_atoms": 0.417, "formation_energy_eV_per_atom": -0.414, "structure_is_from": "our own calculations"}], "energy_above_that_mixture_meV_per_atom": -23}, "notes_on_the_results": {"notes": ["Another structure of this formula, one from the Materials Project in space group I4/mmm too but with its atoms arranged differently, lies 6 meV per atom above the crystal.", "No lower state came from starting with parallel spins.", "Its electrons could fill whole bands, but these overlap the next by at least 0.83 eV."]}, "run_times": {"relaxation_and_ground_state": ["r²SCAN single point, 5 runs (8 atoms): from 5 s (243 k-points, light settings) to 24 s (243 k-points, spin-polarised, light settings) on 4 vCPUs (AMD EPYC), summing to 71 s.", "r²SCAN relaxation (8 atoms, 400 k-points, 5 steps): 43 s on 4 vCPUs (AMD EPYC).", "r²SCAN single point with band energies (8 atoms, 400 k-points, bands at 172 k-points): 25 s on 4 vCPUs (AMD EPYC).", "Together these used 9.3 vCPU-minutes."]}}